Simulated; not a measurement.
{"conductor": "Os (hcp)", "space_group": "P6_3/mmc (194)", "shape": "a free-standing (11-20) film", "atoms_in_the_bare_cut's_repeat": "Os44", "nominal_thickness_nm_at_r²SCAN's_lattice": 3.01, "series": ["The (11-20) films of Os (hcp)", "Conductors' bare films of about 3 nm in thickness"], "about": "The ballistic conductance counts the channels that are open along the current, with the atoms at rest. It's the most that this perfect periodic structure could pass, with ideal contacts, and isn't a resistivity: a real line conducts far less once it's longer than a mean free path, and roughness can scatter its surface's states most.", "method": "Plane-wave PAW DFT in VASP, in r²SCAN, PBEsol, RPBE and PBEsol+SOC, at 450 eV, with the datasets Os, about 15 Å of vacuum and no dipole correction. The structure is r²SCAN's, and in PBEsol and RPBE it's scaled evenly to that method's own bulk volume, without being relaxed again. PBEsol+SOC adds spin–orbit coupling to PBEsol's converged potential, without further self-consistency. The self-consistent run, which gives the work function, has a Gaussian smearing of 0.06 eV, and k-points that span 60 Å or more. In its fixed potential we took the bands and their slopes at 110 k-points in r²SCAN. Our own script then continued each level linearly across its cell of that mesh, found the chemical potential at 300 K, and averaged the number of open channels over the electrons' energies. The bulk's values are calculated likewise, along the same direction. The nominal thickness is that of a layer that holds the conductor's atoms at the bulk's mean volume for an atom. The excess energy is at 0 K, over as much of the bulk crystal as its atoms make. 1 fΩ m² is 10⁻¹⁵ Ω m², and one quantum is 77.5 µS.", "structure_found_by": "It's a flat cut through the crystal. It keeps r²SCAN's bulk lattice along its plane, in the shortest repeat. PBEsol relaxed all its atoms, both as cut and from a shaken start with no symmetry. The shaken one ended no lower, to within 12 meV, so r²SCAN then relaxed the other. Longer repeats and other packings weren't searched, so it needn't be the lowest form, and a real film might reconstruct or break up. r²SCAN's relaxation has 0.1 eV of smearing, and k-points that span 40 Å or more. With those it also tried a start with parallel moments and one with mixed signs. The cell is 0.062 eV lower with moments, so it was relaxed again with them, and the other methods start from those. Each method's final run also started from larger moments, whose state is taken, with no further relaxation, if it's over 3 meV lower. Another magnetic order may be lower still.", "tests": "Our sums gave free electrons' exact conductance within 1% in one, two and three dimensions, but they can miscount at a node or a small gap, usually upwards, unless the mesh there is very fine. Several metals' bulk conductances are within about 1% of those that a second code, our DFT code, gave by another method, and CoSi's and CuAl2's within 3%. A finer mesh moved most tested bulks' by at most about 1%. In seven films, of Cu, Ru, Mo, NiAl, MoP, CoSi and NbAs, a cutoff of 600 eV, 5 Å more vacuum, denser k-points or a finer mesh for the bands moved r²SCAN's conductance by at most 1.1%, its excess energy by 0.4% and its work function by 0.03 eV (0.7%). ", "lab_check": "The conductance hasn't been checked against measurements. The work functions missed our check, on 24 clean faces of ten elements, in films of 1.5 nm or more, against Derry, Kern and Worth's recommended values (as arXiv:1902.07811 quotes them). On average r²SCAN's were 0.28 eV (5.9%) off, PBEsol's 0.20 eV (4.2%) and RPBE's 0.41 eV (8.7%), mostly too low, where our mark was 5%. Their changes between faces were 38 to 43% off, against a mark of 35%, though about 89% had the right sign.", "doubts": ["Some of these results are doubtful; see the notes after them."], "results": {"r²SCAN": {"ballistic_conductance_along": {"[0001]": {"in_quanta_of_2e2_over_h_per_nm_of_width": 37.0, "per_area_of_the_cross_section_per_fOhm_m2": 0.952, "the_bulk's_per_fOhm_m2": 1.44, "over_the_bulk's": 0.662, "quanta_with_the_chemical_potential_shifted_by_eV": {"-0.2": 40.8, "-0.1": 37.3, "+0.1": 36.8, "+0.2": 36.3}, "percent_in_the_up_spin": 53, "conductivity_over_the_bulk's_if_all_states_had_one_lifetime": 0.448}, "[1-100]": {"in_quanta_of_2e2_over_h_per_nm_of_width": 24.0, "per_area_of_the_cross_section_per_fOhm_m2": 0.617, "the_bulk's_per_fOhm_m2": 1.12, "over_the_bulk's": 0.549, "quanta_with_the_chemical_potential_shifted_by_eV": {"-0.2": 24.6, "-0.1": 24.2, "+0.1": 23.9, "+0.2": 24.4}, "percent_in_the_up_spin": 50, "conductivity_over_the_bulk's_if_all_states_had_one_lifetime": 0.256}}, "density_of_states_at_the_chemical_potential_per_eV_and_atom_of_the_conductor": 0.701, "the_bulk's_density_of_states": 0.577, "work_function_eV": 4.78, "excess_energy_eV_per_atom": 0.254, "excess_energy_per_nominal_surface_J_m2": 4.37, "moments_in_the_atoms'_spheres_muB": {"least": 0.0, "most": 0.52, "sum": 2.4}}, "PBEsol": {"lengths_scaled_by": 0.9967, "ballistic_conductance_along": {"[0001]": {"in_quanta_of_2e2_over_h_per_nm_of_width": 39.8, "per_area_of_the_cross_section_per_fOhm_m2": 1.03, "the_bulk's_per_fOhm_m2": 1.45, "over_the_bulk's": 0.711, "quanta_with_the_chemical_potential_shifted_by_eV": {"-0.2": 39.2, "-0.1": 38.1, "+0.1": 39.7, "+0.2": 38.4}, "conductivity_over_the_bulk's_if_all_states_had_one_lifetime": 0.489}, "[1-100]": {"in_quanta_of_2e2_over_h_per_nm_of_width": 25.8, "per_area_of_the_cross_section_per_fOhm_m2": 0.665, "the_bulk's_per_fOhm_m2": 1.14, "over_the_bulk's": 0.586, "quanta_with_the_chemical_potential_shifted_by_eV": {"-0.2": 24.9, "-0.1": 25.8, "+0.1": 26.4, "+0.2": 26.5}, "conductivity_over_the_bulk's_if_all_states_had_one_lifetime": 0.253}}, "density_of_states_at_the_chemical_potential_per_eV_and_atom_of_the_conductor": 0.81, "the_bulk's_density_of_states": 0.59, "work_function_eV": 4.86, "excess_energy_eV_per_atom": 0.266, "excess_energy_per_nominal_surface_J_m2": 4.61, "moments_in_the_atoms'_spheres_muB": "none"}, "RPBE": {"lengths_scaled_by": 1.0085, "ballistic_conductance_along": {"[0001]": {"in_quanta_of_2e2_over_h_per_nm_of_width": 39.1, "per_area_of_the_cross_section_per_fOhm_m2": 0.997, "the_bulk's_per_fOhm_m2": 1.41, "over_the_bulk's": 0.705, "quanta_with_the_chemical_potential_shifted_by_eV": {"-0.2": 39.4, "-0.1": 37.9, "+0.1": 38.7, "+0.2": 37.4}, "percent_in_the_up_spin": 51, "conductivity_over_the_bulk's_if_all_states_had_one_lifetime": 0.479}, "[1-100]": {"in_quanta_of_2e2_over_h_per_nm_of_width": 24.8, "per_area_of_the_cross_section_per_fOhm_m2": 0.633, "the_bulk's_per_fOhm_m2": 1.12, "over_the_bulk's": 0.566, "quanta_with_the_chemical_potential_shifted_by_eV": {"-0.2": 24.8, "-0.1": 25.0, "+0.1": 25.8, "+0.2": 25.2}, "percent_in_the_up_spin": 50, "conductivity_over_the_bulk's_if_all_states_had_one_lifetime": 0.247}}, "density_of_states_at_the_chemical_potential_per_eV_and_atom_of_the_conductor": 0.84, "the_bulk's_density_of_states": 0.629, "work_function_eV": 4.61, "excess_energy_eV_per_atom": 0.228, "excess_energy_per_nominal_surface_J_m2": 3.86, "moments_in_the_atoms'_spheres_muB": {"least": 0.0, "most": 0.21, "sum": 0.96}}, "PBEsol+SOC": {"lengths_scaled_by": 0.9967, "ballistic_conductance_along": {"[0001]": {"in_quanta_of_2e2_over_h_per_nm_of_width": 32.2, "per_area_of_the_cross_section_per_fOhm_m2": 0.829, "the_bulk's_per_fOhm_m2": 1.39, "over_the_bulk's": 0.595, "quanta_with_the_chemical_potential_shifted_by_eV": {"-0.2": 33.9, "-0.1": 30.6, "+0.1": 32.2, "+0.2": 31.4}, "conductivity_over_the_bulk's_if_all_states_had_one_lifetime": 0.378}, "[1-100]": {"in_quanta_of_2e2_over_h_per_nm_of_width": 20.8, "per_area_of_the_cross_section_per_fOhm_m2": 0.535, "the_bulk's_per_fOhm_m2": 1.09, "over_the_bulk's": 0.49, "quanta_with_the_chemical_potential_shifted_by_eV": {"-0.2": 20.7, "-0.1": 21.0, "+0.1": 19.9, "+0.2": 19.8}, "conductivity_over_the_bulk's_if_all_states_had_one_lifetime": 0.18}}, "density_of_states_at_the_chemical_potential_per_eV_and_atom_of_the_conductor": 0.824, "the_bulk's_density_of_states": 0.603}}, "agreement_on_the_conductance_per_area": {"[0001]": {"range_across_methods_as_percent_of_their_mean": 21, "it_is": "below the bulk's in every method"}, "[1-100]": {"range_across_methods_as_percent_of_their_mean": 21, "it_is": "below the bulk's in every method"}}, "inside_the_film": {"about": "In r²SCAN. The shares of the conductance along [0001] weigh each state by its projections on the atoms' spheres, which favour d orbitals.", "layers": 22, "spacings_of_the_top_layers_in_the_bulk_and_here_A": [[1.37, 1.244], [1.37, 1.377], [1.37, 1.375]], "percent_of_the_conductance_by_layer_from_the_top": [["Os2", 6.4], ["Os2", 4.4], ["Os2", 4.2], ["Os2", 4.4], ["Os2", 4.2], ["Os2", 4.3], ["Os2", 4.3], ["Os2", 4.4], ["Os2", 4.5], ["Os2", 4.4], ["Os2", 4.6], ["Os2", 4.6], ["Os2", 4.4], ["Os2", 4.5], ["Os2", 4.4], ["Os2", 4.3], ["Os2", 4.3], ["Os2", 4.2], ["Os2", 4.4], ["Os2", 4.2], ["Os2", 4.4], ["Os2", 6.4]], "surface_states": {"about": "States with over three quarters of their weight within 5 Å of the outermost atoms. We haven't tested which of them are topological.", "percent_of_the_conductance": 5, "percent_of_the_atoms_that_lie_there": 36}}, "structure_in_r²SCAN": {"repeat_A": [[4.3192, 0.0, 0.0], [0.0, 4.7467, 0.0]], "currents'_directions": {"[0001]": [1.0, 0.0, 0.0], "[1-100]": [0.0, 1.0, 0.0]}, "atoms_A": [["Os", 5.399, 3.065, 7.628], ["Os", 3.239, 1.682, 7.628], ["Os", 5.399, 0.716, 8.872], ["Os", 3.239, -0.716, 8.872], ["Os", 5.399, 3.162, 10.249], ["Os", 3.239, 1.585, 10.249], ["Os", 5.399, 0.784, 11.624], ["Os", 3.239, -0.784, 11.624], ["Os", 5.399, 3.163, 12.992], ["Os", 3.239, 1.584, 12.992], ["Os", 5.399, 0.793, 14.364], ["Os", 3.239, -0.793, 14.364], ["Os", 5.399, 3.161, 15.733], ["Os", 3.239, 1.586, 15.733], ["Os", 5.399, 0.792, 17.104], ["Os", 3.239, -0.792, 17.104], ["Os", 5.399, 3.165, 18.472], ["Os", 3.239, 1.582, 18.472], ["Os", 5.399, 0.793, 19.845], ["Os", 3.239, -0.793, 19.845], ["Os", 5.399, 3.164, 21.216], ["Os", 3.239, 1.583, 21.216], ["Os", 5.399, 0.79, 22.584], ["Os", 3.239, -0.79, 22.584], ["Os", 5.399, 3.166, 23.955], ["Os", 3.239, 1.581, 23.955], ["Os", 5.399, 0.792, 25.328], ["Os", 3.239, -0.792, 25.328], ["Os", 5.399, 3.165, 26.696], ["Os", 3.239, 1.581, 26.696], ["Os", 5.399, 0.788, 28.067], ["Os", 3.239, -0.788, 28.067], ["Os", 5.399, 3.166, 29.436], ["Os", 3.239, 1.58, 29.436], ["Os", 5.399, 0.789, 30.808], ["Os", 3.239, -0.789, 30.808], ["Os", 5.399, 3.158, 32.176], ["Os", 3.239, 1.589, 32.176], ["Os", 5.399, 0.789, 33.551], ["Os", 3.239, -0.789, 33.551], ["Os", 5.399, 3.09, 34.928], ["Os", 3.239, 1.657, 34.928], ["Os", 5.399, 0.691, 36.172], ["Os", 3.239, -0.691, 36.172]], "their_moments_muB": [0.53, 0.53, 0.04, 0.04, 0.04, 0.04, 0.01, 0.01, 0.0, 0.0, 0.01, 0.01, 0.0, 0.0, 0.0, 0.0, 0.0, 0.0, 0.0, 0.0, 0.0, 0.0, 0.0, 0.0, 0.0, 0.0, 0.0, 0.0, 0.0, 0.0, 0.0, 0.0, 0.01, 0.01, 0.0, 0.0, 0.01, 0.01, 0.04, 0.04, 0.04, 0.04, 0.53, 0.53]}, "notes_on_the_results": {"doubts": ["It has moments in r²SCAN, unlike the bulk in these runs. r²SCAN tends to overestimate a metal's moments, so they may be too large or spurious.", "The methods differ by over half on the largest moment, which is part of their spread."]}, "run_times": ["r²SCAN relaxation of a bulk crystal, in VASP, 2 runs (2 atoms): 18 to 80 s each on 16 vCPUs (AMD EPYC, Intel Xeon).", "r²SCAN bands of a bulk crystal, in VASP (2 atoms): 145 s on 16 vCPUs (AMD EPYC).", "PBEsol relaxation of a bulk crystal, in VASP, 2 runs (2 atoms): 9 to 31 s each on 16 vCPUs (AMD EPYC, Intel Xeon).", "PBEsol bands of a bulk crystal, in VASP (2 atoms): 44 s on 16 vCPUs (Intel Xeon).", "RPBE relaxation of a bulk crystal, in VASP, 2 runs (2 atoms): 13 to 30 s each on 16 vCPUs (AMD EPYC, Intel Xeon).", "RPBE bands of a bulk crystal, in VASP (2 atoms): 77 s on 16 vCPUs (AMD EPYC).", "PBEsol bands with spin–orbit coupling of a bulk crystal, in VASP (2 atoms): 180 s on 16 vCPUs (Intel Xeon).", "PBEsol relaxation of a film, in VASP, 2 runs (44 atoms): 3,188 to 5,413 s each on 32 vCPUs (AMD EPYC).", "r²SCAN relaxation of a film, in VASP, 2 runs (44 atoms): 6,160 to 9,848 s each on 32 vCPUs (AMD EPYC).", "r²SCAN single point of a film, in VASP, 3 runs (44 atoms): 6,587 to 11,287 s each on 32 vCPUs (AMD EPYC, Intel Xeon).", "r²SCAN bands of a film, in VASP (44 atoms): 21,467 s on 32 vCPUs (AMD EPYC).", "r²SCAN single point of a bulk crystal, in VASP (2 atoms): 120 s on 16 vCPUs (AMD EPYC).", "PBEsol bands of a film, in VASP (44 atoms): 12,473 s on 32 vCPUs (AMD EPYC).", "PBEsol single point of a film, in VASP (44 atoms): 6,589 s on 32 vCPUs (AMD EPYC).", "PBEsol single point of a bulk crystal, in VASP (2 atoms): 35 s on 16 vCPUs (Intel Xeon).", "RPBE bands of a film, in VASP (44 atoms): 17,956 s on 32 vCPUs (AMD EPYC).", "RPBE single point of a film, in VASP (44 atoms): 6,744 s on 32 vCPUs (AMD EPYC).", "RPBE single point of a bulk crystal, in VASP (2 atoms): 25 s on 16 vCPUs (AMD EPYC).", "PBEsol bands with spin–orbit coupling of a film, in VASP (44 atoms): 18,962 s on 32 vCPUs (AMD EPYC)."]}